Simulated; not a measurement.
{"series": "Ions by the loss of NHMe from SiHₙ(NHMe), in the gas", "what_changes": "the number of H ligands, n", "about": "These values are gathered from the members' own records, and the series may have further members that aren't given here. A pair of members is compared in the methods that have both. The methods disagree on it if two put it in opposite orders, each by more than any stated margin, and it's otherwise too close to tell if one is within that margin. Signs are counted likewise. A percentage is null where the mean size is within the margin. Agreement between methods doesn't show that they're right.", "quantities": [{"quantity": "the threshold at 0 K of dissociative attachment, with the electron on what is lost, in eV", "methods_and_checks": ["A threshold is the least energy that an electron has to bring for the parts at rest, with no barrier or resonance calculated, and a negative one means that the step gives out energy. Single points in PySCF, in a triple-zeta basis with diffuse functions (quadruple zeta for CCSD(T)), on ωB97X-D3(BJ) structures, with a shared spin–orbit shift and, unless the value is vertical, zero-point energy. A member may never have been made. Each ion has the lowest form that any start reached. Other isomers weren't searched for, and may lie lower. Thresholds of attachment aren't checked against measurements."], "members": [{"member": "e⁻ + Si(NHMe) → Si + NHMe⁻", "ωB97M-V": 3.8, "PBE0-D3(BJ)": 3.83, "r²SCAN-D4": 3.79, "B2GP-PLYP-D3(BJ)": 3.79, "CCSD(T)": 3.72}, {"member": "e⁻ + SiH(NHMe) → SiH + NHMe⁻", "ωB97M-V": 3.97, "PBE0-D3(BJ)": 3.91, "r²SCAN-D4": 3.86, "B2GP-PLYP-D3(BJ)": 3.93, "CCSD(T)": 3.89}, {"member": "e⁻ + SiH3(NHMe) → SiH3 + NHMe⁻", "ωB97M-V": 3.72, "PBE0-D3(BJ)": 3.6, "r²SCAN-D4": 3.47, "B2GP-PLYP-D3(BJ)": 3.68, "CCSD(T)": 3.64}], "agreement": {"margin": 0.05, "all methods": {"on_each_member's_sign": {"agree": 3, "disagree": 0}, "on_each_pair's_order": {"agree": 3, "disagree": 0}}, "PBE0-D3(BJ) against ωB97M-V": {"on_each_member's_sign": {"agree": 3, "disagree": 0}, "on_each_pair's_order": {"agree": 3, "disagree": 0}, "mean_difference": -0.05, "mean_absolute_difference_as_percent_of_the_mean_size": 1.8, "mean_absolute_difference_in_changes_between_members_as_percent_of_their_mean_size": 60.0}, "r²SCAN-D4 against ωB97M-V": {"on_each_member's_sign": {"agree": 3, "disagree": 0}, "on_each_pair's_order": {"agree": 3, "disagree": 0}, "mean_difference": -0.123, "mean_absolute_difference_as_percent_of_the_mean_size": 3.2, "mean_absolute_difference_in_changes_between_members_as_percent_of_their_mean_size": 96.0}, "B2GP-PLYP-D3(BJ) against ωB97M-V": {"on_each_member's_sign": {"agree": 3, "disagree": 0}, "on_each_pair's_order": {"agree": 3, "disagree": 0}, "mean_difference": -0.03, "mean_absolute_difference_as_percent_of_the_mean_size": 0.8, "mean_absolute_difference_in_changes_between_members_as_percent_of_their_mean_size": 12.0}, "CCSD(T) against ωB97M-V": {"on_each_member's_sign": {"agree": 3, "disagree": 0}, "on_each_pair's_order": {"agree": 3, "disagree": 0}, "mean_difference": -0.08, "mean_absolute_difference_as_percent_of_the_mean_size": 2.1, "mean_absolute_difference_in_changes_between_members_as_percent_of_their_mean_size": 0.0}}}, {"quantity": "the threshold at 0 K of dissociative ionisation, in eV", "methods_and_checks": ["A threshold is the least energy that an electron has to bring for the parts at rest, with no barrier or resonance calculated, and a negative one means that the step gives out energy. Single points in PySCF, in a triple-zeta basis with diffuse functions (quadruple zeta for CCSD(T)), on ωB97X-D3(BJ) structures, with a shared spin–orbit shift and, unless the value is vertical, zero-point energy. A member may never have been made. Each ion has the lowest form that any start reached. Other isomers weren't searched for, and may lie lower. The check that follows covers only the members that are marked as within it. On 16 measured thresholds of dissociative ionisation (of halomethanes, three hydrides and three carbonyls), ωB97M-V is off by a mean of 0.25 eV (2.1%), which passes the limit of 3% that was set beforehand, as do its trends."], "members": [{"member": "e⁻ + Si(NHMe) → Si⁺ + NHMe + 2 e⁻", "ωB97M-V": 12.08, "PBE0-D3(BJ)": 12.3, "r²SCAN-D4": 12.34, "B2GP-PLYP-D3(BJ)": 12.15, "CCSD(T)": 12.27}, {"member": "e⁻ + SiH(NHMe) → SiH⁺ + NHMe + 2 e⁻", "ωB97M-V": 12.08, "PBE0-D3(BJ)": 12.26, "r²SCAN-D4": 12.32, "B2GP-PLYP-D3(BJ)": 12.15, "CCSD(T)": 12.24}, {"member": "e⁻ + SiH3(NHMe) → SiH3⁺ + NHMe + 2 e⁻", "ωB97M-V": 12.08, "PBE0-D3(BJ)": 12.09, "r²SCAN-D4": 12.07, "B2GP-PLYP-D3(BJ)": 12.06, "CCSD(T)": 12.17}], "agreement": {"margin": 0.05, "all methods": {"on_each_member's_sign": {"agree": 3, "disagree": 0}, "on_each_pair's_order": {"agree": 0, "disagree": 0, "too_close_to_tell": 3}}, "PBE0-D3(BJ) against ωB97M-V": {"on_each_member's_sign": {"agree": 3, "disagree": 0}, "on_each_pair's_order": {"agree": 0, "disagree": 0, "too_close_to_tell": 3}, "mean_difference": 0.137, "mean_absolute_difference_as_percent_of_the_mean_size": 1.1, "mean_absolute_difference_in_changes_between_members_as_percent_of_their_mean_size": null}, "r²SCAN-D4 against ωB97M-V": {"on_each_member's_sign": {"agree": 3, "disagree": 0}, "on_each_pair's_order": {"agree": 0, "disagree": 0, "too_close_to_tell": 3}, "mean_difference": 0.163, "mean_absolute_difference_as_percent_of_the_mean_size": 1.4, "mean_absolute_difference_in_changes_between_members_as_percent_of_their_mean_size": null}, "B2GP-PLYP-D3(BJ) against ωB97M-V": {"on_each_member's_sign": {"agree": 3, "disagree": 0}, "on_each_pair's_order": {"agree": 0, "disagree": 0, "too_close_to_tell": 3}, "mean_difference": 0.04, "mean_absolute_difference_as_percent_of_the_mean_size": 0.4, "mean_absolute_difference_in_changes_between_members_as_percent_of_their_mean_size": null}, "CCSD(T) against ωB97M-V": {"on_each_member's_sign": {"agree": 3, "disagree": 0}, "on_each_pair's_order": {"agree": 0, "disagree": 0, "too_close_to_tell": 3}, "mean_difference": 0.147, "mean_absolute_difference_as_percent_of_the_mean_size": 1.2, "mean_absolute_difference_in_changes_between_members_as_percent_of_their_mean_size": null}}}, {"quantity": "the threshold at 0 K of dissociative attachment, with the electron on what remains, in eV", "methods_and_checks": ["A threshold is the least energy that an electron has to bring for the parts at rest, with no barrier or resonance calculated, and a negative one means that the step gives out energy. Single points in PySCF, in a triple-zeta basis with diffuse functions (quadruple zeta for CCSD(T)), on ωB97X-D3(BJ) structures, with a shared spin–orbit shift and, unless the value is vertical, zero-point energy. A member may never have been made. Each ion has the lowest form that any start reached. Other isomers weren't searched for, and may lie lower. Thresholds of attachment aren't checked against measurements."], "members": [{"member": "e⁻ + Si(NHMe) → Si⁻ + NHMe", "ωB97M-V": 2.91, "PBE0-D3(BJ)": 2.66, "r²SCAN-D4": 2.52, "B2GP-PLYP-D3(BJ)": 2.9, "CCSD(T)": 2.75}, {"member": "e⁻ + SiH(NHMe) → SiH⁻ + NHMe", "ωB97M-V": 3.23, "PBE0-D3(BJ)": 2.84, "r²SCAN-D4": 2.65, "B2GP-PLYP-D3(BJ)": 3.14, "CCSD(T)": 3.08}, {"member": "e⁻ + SiH3(NHMe) → SiH3⁻ + NHMe", "ωB97M-V": 2.66, "PBE0-D3(BJ)": 2.56, "r²SCAN-D4": 2.46, "B2GP-PLYP-D3(BJ)": 2.8, "CCSD(T)": 2.7}], "agreement": {"margin": 0.05, "all methods": {"on_each_member's_sign": {"agree": 3, "disagree": 0}, "on_each_pair's_order": {"agree": 2, "disagree": 0, "too_close_to_tell": 1}}, "PBE0-D3(BJ) against ωB97M-V": {"on_each_member's_sign": {"agree": 3, "disagree": 0}, "on_each_pair's_order": {"agree": 3, "disagree": 0}, "mean_difference": -0.247, "mean_absolute_difference_as_percent_of_the_mean_size": 8.4, "mean_absolute_difference_in_changes_between_members_as_percent_of_their_mean_size": 50.9}, "r²SCAN-D4 against ωB97M-V": {"on_each_member's_sign": {"agree": 3, "disagree": 0}, "on_each_pair's_order": {"agree": 3, "disagree": 0}, "mean_difference": -0.39, "mean_absolute_difference_as_percent_of_the_mean_size": 13.3, "mean_absolute_difference_in_changes_between_members_as_percent_of_their_mean_size": 66.7}, "B2GP-PLYP-D3(BJ) against ωB97M-V": {"on_each_member's_sign": {"agree": 3, "disagree": 0}, "on_each_pair's_order": {"agree": 3, "disagree": 0}, "mean_difference": 0.0133, "mean_absolute_difference_as_percent_of_the_mean_size": 2.7, "mean_absolute_difference_in_changes_between_members_as_percent_of_their_mean_size": 40.4}, "CCSD(T) against ωB97M-V": {"on_each_member's_sign": {"agree": 3, "disagree": 0}, "on_each_pair's_order": {"agree": 2, "disagree": 0, "too_close_to_tell": 1}, "mean_difference": -0.09, "mean_absolute_difference_as_percent_of_the_mean_size": 4.0, "mean_absolute_difference_in_changes_between_members_as_percent_of_their_mean_size": 35.1}}}]}